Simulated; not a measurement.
{"formula": "Pd8Te", "space_group": "I4/mmm", "property": "dilute substitutional solute", "of": {"solute": "V"}, "method": {"name": "r²SCAN supercell, relaxed in a fixed cell and corrected for its strain", "program": "dft", "known_error": "In pure non-magnetic metals, plain r²SCAN missed 22 measured heats of solution by 0.13 eV on average and up to 0.5, 32 changes of volume by 0.6 Å³ and up to 3.8, with transition metals' the worst, and 18 bindings with a vacancy by 0.07 eV and up to 0.2, and all three heats at saturation were 0.3 to 0.7 eV too high; no compound was checked."}, "notes": ["One atom of V took the place of one of Te or Pd in a supercell of 54 atoms that repeats every 9.3 Å, and the atoms were relaxed in the fixed cell. Each of three unlike sites was calculated.", "An element's sites are numbered in the order in which the structure lists them.", "The values leave out spin–orbit coupling."], "values": {"replaces": "Te", "heat_of_solution_from_its_element_eV": -1.46, "chemical_potential_of_the_replaced_atom_for_that_heat_from_its_element_eV": -1.25, "heat_of_solution_at_saturation_eV": 0.13, "change_of_volume_Å3_per_solute_atom": -7.6, "solute_moment_μB": 1.6}, "structure": {"cell": {"a": 8.32, "c": 4.049}, "sites": [["Pd", "8h", 0.3314, 0.3314, 0], ["Pd", "8i", 0.3343, 0, 0], ["Te", "2a", 0, 0, 0]], "relaxed_in": "r²SCAN", "starting_structure": "a calculated one from the Alexandria database"}, "ground_state": {"method": "r²SCAN", "program": "dft", "energy_above_hull_meV_per_atom": 12, "magnetic_order": "none"}, "notes_on_the_results": {"notes": ["Its heat of solution on Te is −1.46 eV, counted from bcc V (space group Im-3m), so dissolving it gives off heat. That is for the growth of the host that favours the solute most, with a chemical potential, counted from the element at 0 K, of −1.25 eV for Te, in equilibrium with elemental Pd and solid Pd₅Te (structure by analogy). The heat would be −0.98 eV on Pd2 and −0.83 eV on Pd1, in the growth that favours each. At saturation the heat on Te is 0.13 eV, with chemical potentials, counted from the elements at 0 K, of −1.59 eV for V and −1.25 eV for Te, in equilibrium with elemental Pd, solid Pd₅Te (structure by analogy) and solid VPd₁₇ from our own calculations. That heat depends on how stable solid Pd₅Te and solid VPd₁₇ really are, for which only a predicted structure was used. The higher the heat at saturation, the less dissolves.", "With the V on Te, relaxing moves the nearest atoms: 12 Pd by 0.06 Å inwards on average. The V stays on the site, and as nearest neighbours has 12 Pd at 2.76 Å. By the cell's stress and the host's bulk modulus, each atom of V would shrink the crystal by 7.6 Å³, or 49% of a mean atom's volume. For the fixed cell's strain, 0.02 eV has been taken off its energy there. The V has a moment of 1.55 μB. A real solute's may fluctuate or be screened, which this calculation can't show, and its size and heat depend on it. The cell has a net moment of 0.57 μB, along the solute's.", "On Pd2 the V would change the volume by +0.0 Å³, has a moment of 1.64 μB, and has 11 Pd at 2.58 to 2.83 Å and 1 Te at 3.06 Å. On Pd1 it would change the volume by +0.3 Å³, has a moment of 1.63 μB, and has 10 Pd at 2.60 to 2.88 Å and 2 Te at 3.11 Å.", "No site between the atoms was calculated. Each cell was relaxed again after the V had been pushed 0.3 Å off its place, so that no symmetry could hold it. That gained no more than 0.02 eV. A lower form may still have been missed. Zero-point motion and the entropy of vibrations are left out."]}, "run_times": {"this_property": ["Choice of a supercell: 2 s on 16 vCPUs (AMD EPYC).", "r²SCAN single point (9 atoms, 1,050 k-points): 77 s on 4 vCPUs (AMD EPYC 9R45).", "r²SCAN single point, 8 runs: from 61 s (9 atoms, 1,050 k-points) to 23 min (54 atoms, 175 k-points, spin-polarised) on 16 vCPUs (Intel Xeon), summing to 51 min.", "r²SCAN relaxation in a fixed cell, 12 runs (54 atoms, 24 k-points): from 52 s (4 steps) to 11 min (spin-polarised, 12 steps) on 16 vCPUs, summing to 47 min.", "Together these used 26 vCPU-hours.", "Its runs, timed or not, include those on the perfect crystal, but not any shared ones behind its elements' energies and its competing phases."]}}